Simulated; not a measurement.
{"formula": "HfV4Mo", "space_group": "F-43m", "property": "optical response and colour of a metal", "method": {"name": "r²SCAN", "program": "dft", "known_error": "In our tests on 21 metals, its reflectance near 633 nm missed the measured one by 4 percentage points in the median, but by 19 to 28 in copper, TiN and AuAl₂, and in an earlier test by 38 in VN."}, "notes": ["The spectrum is that of independent particles, without local fields or spin–orbit coupling. The free electrons' damping isn't calculated, but taken as 0.1 eV. The transitions between bands are smeared by 0.1 eV, and their lifetimes, which would smooth peaks and dips, are left out.", "A reflectance is a flat surface's at normal incidence, and the colour is that of its mirror reflection in daylight. They and ε are means over polarisations. The film is free-standing and has that mean ε, and the sunlight is AM1.5G. The sphere is far smaller than the wavelength, and a value for a range is a mean over photon energy.", "These are the figures of the magnetic order that is given, and can change much with that order. The plasma energy and colour can be far off if the moments are false.", "The lowest plasmon is taken as the first energy at which ε₁ rises through zero with an ε₂ under 2, or under 5 if that zero is sharp. The strongest peak of energy loss can lie far higher. Over 8 eV ε₁ often grazes zero, so the plasmon can be many eV wide, and another zero could have counted. Its energy hasn't been tested against measurement."], "caution": "The crystal's structure or ground state is in some doubt; see the notes after the results.", "values": {"unscreened_plasma_energy_of_free_electrons_eV": 3.0, "lowest_plasmon_eV": 10.13, "interband_onset_eV": null, "reflectance_percent": {"450 nm": 60, "550 nm": 65, "633 nm": 65, "650 nm": 64}, "permittivity_at_633_nm": {"ε1": 2.6, "ε2": 44}, "interband_ε2": {"0.5 eV": 60, "0.75 eV": 58, "1 eV": 43, "1.25 eV": 38, "1.5 eV": 43, "2 eV": 43, "3 eV": 20, "5 eV": 9.6}, "colour_CIELAB": {"L*": 85, "a*": -2, "b*": 4, "C*": 5}, "sunlight_absorbed_by_an_opaque_piece_percent": 37, "daylight_through_a_10_nm_film_percent": 11, "absorption_of_a_small_sphere_in_water_um2_per_um3": {"400 to 700 nm": 9.6, "700 to 1350 nm": 3.1}, "mean_interband_ε2_from_800_to_2500_nm": 47}, "structure": {"cell": {"a": 7.123}, "sites": [["Hf", "4a", 0, 0, 0], ["V", "16e", 0.6254, 0.6254, 0.6254], ["Mo", "4c", 0.25, 0.25, 0.25]], "relaxed_in": "r²SCAN", "starting_structure": "a calculated one from the Alexandria database"}, "ground_state": {"method": "r²SCAN", "program": "dft", "energy_above_hull_meV_per_atom": 60, "magnetic_order": "ferromagnetic", "kind_of_order_is_decided_in_this_method": false}, "notes_on_the_results": {"notes": ["The mean ε₁ first rises through zero at 0.56 eV, but with an ε₂ of 64 that is too damped to count as a plasmon. The lowest zero that is sharp, or has little loss, is the plasmon at 10.13 eV.", "The mean ε₂ of the transitions between bands is already over 1 at 0.3 eV, the lowest energy that is looked at, so no onset is given. A clear window, in which it stays under 1 just above the plasmon, is looked for only where the plasmon lies under 5 eV.", "The absorption of a small sphere of it in water has no strong, clear peak between 0.5 and 5 eV, but rises to 52 μm² per μm³ by 5 eV. The sphere's plasmon needs ε₁ near −3.5 and a small ε₂.", "The remaining notes are on the crystal's structure and ground state.", "DFT often gives a metal weak moments that the real one lacks, so this one's may not be real."]}, "run_times": {"this_property": ["r²SCAN single point with independent-particle optics (6 atoms, 1,024 k-points, 106 bands, k·p interpolation between the k-points, spin-polarised): 96 s on 4 vCPUs (AMD EPYC)."]}}